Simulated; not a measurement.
{"formula": "SrCaZnIn", "space_group": "F-43m", "property": "Bader charges", "method": {"name": "r²SCAN, with Bader's analysis of the density", "program": "our DFT code", "known_error": "In our tests on over 100 crystals, our DFT code's and VASP's mean charges of an element differed by 0.01 e in the median, and by about 0.3 e at most, in perchlorates, where our DFT code's match a calculation with all the electrons."}, "notes": ["A Bader charge is not an oxidation state: in a salt it's usually smaller, and in an alloy it also counts how the atoms share the space.", "Our own script averages the atoms' charges, and gives any maximum of the density on a bond between two like atoms of a non-metal or metalloid to those atoms.", "Electrons between the atoms, as in an electride, count as an atom's unless the density has a maximum there."], "structure": {"cell": {"a": 7.751}, "sites": [["Sr", "4a", 0, 0, 0], ["Ca", "4b", 0.5, 0.5, 0.5], ["Zn", "4c", 0.25, 0.25, 0.25], ["In", "4d", 0.75, 0.75, 0.75]], "relaxed_in": "r²SCAN", "starting_structure": "a calculated one from the Alexandria database"}, "values": {"mean_charges_e": {"Sr": 1.25, "Ca": 1.32, "Zn": -1.0, "In": -1.58}, "mean_basin_volumes_Å3": {"Sr": 20.9, "Ca": 16.4, "Zn": 34.1, "In": 44.9}}, "ground_state": {"method": "r²SCAN", "program": "our DFT code", "energy_above_hull_meV_per_atom": 57, "magnetic_order": "none"}, "run_times": {"this_property": ["Our DFT code, r²SCAN single point with Bader charges (4 atoms, 12×12×12 k-mesh): 14 s on 4 vCPUs (AMD EPYC)."]}}